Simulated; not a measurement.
{"formula": "Pb3Cd3(BO3)4", "space_group": "P6_3/m", "property": "infrared spectrum", "method": {"name": "r²SCAN, from the harmonic vibrations at Γ and the Born charges", "program": "dft", "known_error": "In our tests of r²SCAN on 200 measured infrared and Raman lines of 41 crystals, half of the frequencies were within 1.6% and nine in ten within 7%, soft ones worst, but no intensity was compared with a measurement."}, "notes": ["By symmetry, the optical modes are 11Ag + 7E1g + 12E2g, seen in Raman spectra alone; 10Au + 14E1u, seen in infrared spectra alone; and 8Bg + 14Bu + 10E2u, seen in neither.", "Only a few kinds of bond are examined in naming a mode's motion, so it may also stretch others.", "The lines are at their harmonic, transverse frequencies. Stability away from Γ wasn't calculated. Intensities are areas, averaged over directions and for a mole of the formula as it's written. A relative one has the largest as 100, and is null where symmetry forbids the line. Brackets give the direction of the field that is absorbed. Only the main shares of the kinetic energy are given.", "The values leave out spin–orbit coupling.", "The remaining notes are on the crystal's structure and ground state.", "The gap in r²SCAN is typically 20 to 30% too narrow, by our tests."], "caution": "Some of these results are doubtful; see the notes after them.", "structure": {"cell": {"a": 10.027, "c": 7.009}, "sites": [["Pb", "6h", 0.134, 0.2864, 0.25], ["Cd", "6g", 0.5, 0, 0], ["B", "2c", "1/3", "2/3", 0.25], ["B", "6h", 0.3932, 0.1911, 0.25], ["O", "6h", 0.1876, 0.5374, 0.25], ["O", "6h", 0.4519, 0.3462, 0.25], ["O", "12i", 0.1059, 0.7524, 0.5822]], "relaxed_in": "r²SCAN", "starting_structure": "a calculated one from the Materials Project"}, "values": {"infrared_active_lines": 24, "strongest_line_cm-1": 1199, "its_intensity_km_per_mol": 4621, "total_intensity_km_per_mol": 18673, "highest_polar_longitudinal_frequency_cm-1": 1355, "lines": [{"frequency_cm-1": 43, "symmetry": "Au (∥ c)", "relative_intensity": 11, "raman_active": false, "kinetic_energy": "Cd 45%, Pb 29%, O 22%"}, {"frequency_cm-1": 54, "symmetry": "E1g", "relative_intensity": null, "raman_active": true, "kinetic_energy": "Pb 99%"}, {"frequency_cm-1": 54, "symmetry": "Bu", "relative_intensity": null, "raman_active": false, "kinetic_energy": "Pb 58%, Cd 31%"}, {"frequency_cm-1": 56, "symmetry": "E2u", "relative_intensity": null, "raman_active": false, "kinetic_energy": "Pb 65%, Cd 33%"}, {"frequency_cm-1": 61, "symmetry": "Bu", "relative_intensity": null, "raman_active": false, "kinetic_energy": "Pb 73%, Cd 21%"}, {"frequency_cm-1": 68, "symmetry": "Ag", "relative_intensity": null, "raman_active": true, "kinetic_energy": "Pb 95%"}, {"frequency_cm-1": 69, "symmetry": "E2g", "relative_intensity": null, "raman_active": true, "kinetic_energy": "Pb 90%"}, {"frequency_cm-1": 71, "symmetry": "E1u (⊥ c)", "relative_intensity": 0, "raman_active": false, "kinetic_energy": "Cd 54%, Pb 37%"}, {"frequency_cm-1": 73, "symmetry": "E2u", "relative_intensity": null, "raman_active": false, "kinetic_energy": "Cd 78%, Pb 15%"}, {"frequency_cm-1": 77, "symmetry": "Au (∥ c)", "relative_intensity": 3, "raman_active": false, "kinetic_energy": "Cd 72%, Pb 17%"}, {"frequency_cm-1": 80, "symmetry": "Bg", "relative_intensity": null, "raman_active": false, "kinetic_energy": "Pb 94%"}, {"frequency_cm-1": 83, "symmetry": "E2u", "relative_intensity": null, "raman_active": false, "kinetic_energy": "Cd 83%"}, {"frequency_cm-1": 84, "symmetry": "E1u (⊥ c)", "relative_intensity": 2, "raman_active": false, "kinetic_energy": "Pb 73%, Cd 19%"}, {"frequency_cm-1": 86, "symmetry": "Ag", "relative_intensity": null, "raman_active": true, "kinetic_energy": "Pb 93%"}, {"frequency_cm-1": 90, "symmetry": "E2g", "relative_intensity": null, "raman_active": true, "kinetic_energy": "Pb 89%"}, {"frequency_cm-1": 105, "symmetry": "Bu", "relative_intensity": null, "raman_active": false, "kinetic_energy": "O 45%, Cd 35%, Pb 19%"}, {"frequency_cm-1": 112, "symmetry": "Au (∥ c)", "relative_intensity": 17, "raman_active": false, "kinetic_energy": "O 51%, Cd 43%"}, {"frequency_cm-1": 121, "symmetry": "E2u", "relative_intensity": null, "raman_active": false, "kinetic_energy": "Cd 73%, Pb 15%"}, {"frequency_cm-1": 124, "symmetry": "Au (∥ c)", "relative_intensity": 5, "raman_active": false, "kinetic_energy": "Cd 82%, O 17%"}, {"frequency_cm-1": 128, "symmetry": "Bu", "relative_intensity": null, "raman_active": false, "kinetic_energy": "Cd 47%, O 28%, Pb 21%"}, {"frequency_cm-1": 129, "symmetry": "E1u (⊥ c)", "relative_intensity": 8, "raman_active": false, "kinetic_energy": "Cd 54%, O 29%"}, {"frequency_cm-1": 132, "symmetry": "E1g", "relative_intensity": null, "raman_active": true, "kinetic_energy": "O 87%", "motion": "shifts BO₃ groups"}, {"frequency_cm-1": 137, "symmetry": "Ag", "relative_intensity": null, "raman_active": true, "kinetic_energy": "O 93%", "motion": "turns BO₃ groups"}, {"frequency_cm-1": 142, "symmetry": "Bu", "relative_intensity": null, "raman_active": false, "kinetic_energy": "Cd 66%, O 19%"}, {"frequency_cm-1": 144, "symmetry": "E2g", "relative_intensity": null, "raman_active": true, "kinetic_energy": "O 83%", "motion": "shifts BO₃ groups"}, {"frequency_cm-1": 152, "symmetry": "E1u (⊥ c)", "relative_intensity": 8, "raman_active": false, "kinetic_energy": "O 57%, Cd 36%"}, {"frequency_cm-1": 164, "symmetry": "E1u (⊥ c)", "relative_intensity": 6, "raman_active": false, "kinetic_energy": "Cd 65%, O 17%, Pb 15%"}, {"frequency_cm-1": 169, "symmetry": "Bg", "relative_intensity": null, "raman_active": false, "kinetic_energy": "O 82%", "motion": "shifts BO₃ groups"}, {"frequency_cm-1": 181, "symmetry": "E2u", "relative_intensity": null, "raman_active": false, "kinetic_energy": "O 84%", "motion": "stretches Pb–O"}, {"frequency_cm-1": 191, "symmetry": "Bu", "relative_intensity": null, "raman_active": false, "kinetic_energy": "Cd 70%, O 22%"}, {"frequency_cm-1": 193, "symmetry": "Bg", "relative_intensity": null, "raman_active": false, "kinetic_energy": "O 86%", "motion": "shifts BO₃ groups"}, {"frequency_cm-1": 204, "symmetry": "Au (∥ c)", "relative_intensity": 0, "raman_active": false, "kinetic_energy": "O 78%, B 20%", "motion": "shifts BO₃ groups"}, {"frequency_cm-1": 212, "symmetry": "E2g", "relative_intensity": null, "raman_active": true, "kinetic_energy": "O 87%", "motion": "shifts BO₃ groups"}, {"frequency_cm-1": 224, "symmetry": "E1g", "relative_intensity": null, "raman_active": true, "kinetic_energy": "O 99%", "motion": "turns BO₃ groups"}, {"frequency_cm-1": 230, "symmetry": "Bg", "relative_intensity": null, "raman_active": false, "kinetic_energy": "O 94%", "motion": "turns BO₃ groups"}, {"frequency_cm-1": 232, "symmetry": "E2u", "relative_intensity": null, "raman_active": false, "kinetic_energy": "O 95%", "motion": "turns BO₃ groups"}, {"frequency_cm-1": 234, "symmetry": "Ag", "relative_intensity": null, "raman_active": true, "kinetic_energy": "O 85%", "motion": "shifts BO₃ groups"}, {"frequency_cm-1": 235, "symmetry": "E1u (⊥ c)", "relative_intensity": 26, "raman_active": false, "kinetic_energy": "O 66%, Cd 21%", "motion": "shifts BO₃ groups"}, {"frequency_cm-1": 246, "symmetry": "Bu", "relative_intensity": null, "raman_active": false, "kinetic_energy": "O 70%", "motion": "shifts BO₃ groups"}, {"frequency_cm-1": 253, "symmetry": "E1g", "relative_intensity": null, "raman_active": true, "kinetic_energy": "O 99%", "motion": "turns BO₃ groups"}, {"frequency_cm-1": 255, "symmetry": "E2g", "relative_intensity": null, "raman_active": true, "kinetic_energy": "O 80%", "motion": "shifts BO₃ groups"}, {"frequency_cm-1": 262, "symmetry": "Ag", "relative_intensity": null, "raman_active": true, "kinetic_energy": "O 86%", "motion": "shifts BO₃ groups"}, {"frequency_cm-1": 272, "symmetry": "E2u", "relative_intensity": null, "raman_active": false, "kinetic_energy": "O 91%", "motion": "turns BO₃ groups"}, {"frequency_cm-1": 274, "symmetry": "E1u (⊥ c)", "relative_intensity": 11, "raman_active": false, "kinetic_energy": "O 78%"}, {"frequency_cm-1": 275, "symmetry": "Au (∥ c)", "relative_intensity": 2, "raman_active": false, "kinetic_energy": "O 85%", "motion": "turns BO₃ groups"}, {"frequency_cm-1": 294, "symmetry": "Bu", "relative_intensity": null, "raman_active": false, "kinetic_energy": "O 76%", "motion": "stretches Cd–O"}, {"frequency_cm-1": 322, "symmetry": "E1g", "relative_intensity": null, "raman_active": true, "kinetic_energy": "O 94%", "motion": "turns BO₃ groups"}, {"frequency_cm-1": 324, "symmetry": "E2g", "relative_intensity": null, "raman_active": true, "kinetic_energy": "O 79%, B 20%", "motion": "shifts BO₃ groups"}, {"frequency_cm-1": 325, "symmetry": "Bu", "relative_intensity": null, "raman_active": false, "kinetic_energy": "O 87%", "motion": "turns BO₃ groups"}, {"frequency_cm-1": 326, "symmetry": "E1u (⊥ c)", "relative_intensity": 3, "raman_active": false, "kinetic_energy": "O 72%, B 15%", "motion": "shifts BO₃ groups"}, {"frequency_cm-1": 329, "symmetry": "Au (∥ c)", "relative_intensity": 4, "raman_active": false, "kinetic_energy": "O 81%", "motion": "turns BO₃ groups"}, {"frequency_cm-1": 334, "symmetry": "Ag", "relative_intensity": null, "raman_active": true, "kinetic_energy": "O 89%", "motion": "turns BO₃ groups"}, {"frequency_cm-1": 341, "symmetry": "E2u", "relative_intensity": null, "raman_active": false, "kinetic_energy": "O 79%", "motion": "stretches Cd–O"}, {"frequency_cm-1": 367, "symmetry": "Bg", "relative_intensity": null, "raman_active": false, "kinetic_energy": "O 90%", "motion": "turns BO₃ groups"}, {"frequency_cm-1": 590, "symmetry": "Bg", "relative_intensity": null, "raman_active": false, "kinetic_energy": "O 96%", "motion": "bends BO₃ groups"}, {"frequency_cm-1": 594, "symmetry": "E2g", "relative_intensity": null, "raman_active": true, "kinetic_energy": "O 92%", "motion": "bends BO₃ groups"}, {"frequency_cm-1": 600, "symmetry": "Ag", "relative_intensity": null, "raman_active": true, "kinetic_energy": "O 89%", "motion": "bends BO₃ groups"}, {"frequency_cm-1": 600, "symmetry": "E1u (⊥ c)", "relative_intensity": 3, "raman_active": false, "kinetic_energy": "O 93%", "motion": "bends BO₃ groups"}, {"frequency_cm-1": 601, "symmetry": "E2u", "relative_intensity": null, "raman_active": false, "kinetic_energy": "O 94%", "motion": "bends BO₃ groups"}, {"frequency_cm-1": 606, "symmetry": "E1u (⊥ c)", "relative_intensity": 2, "raman_active": false, "kinetic_energy": "O 88%", "motion": "bends BO₃ groups"}, {"frequency_cm-1": 607, "symmetry": "E1g", "relative_intensity": null, "raman_active": true, "kinetic_energy": "O 94%", "motion": "bends BO₃ groups"}, {"frequency_cm-1": 611, "symmetry": "E2g", "relative_intensity": null, "raman_active": true, "kinetic_energy": "O 90%", "motion": "bends BO₃ groups"}, {"frequency_cm-1": 613, "symmetry": "Au (∥ c)", "relative_intensity": 2, "raman_active": false, "kinetic_energy": "O 93%", "motion": "bends BO₃ groups"}, {"frequency_cm-1": 614, "symmetry": "Bu", "relative_intensity": null, "raman_active": false, "kinetic_energy": "O 88%", "motion": "bends BO₃ groups"}, {"frequency_cm-1": 714, "symmetry": "Au (∥ c)", "relative_intensity": 3, "raman_active": false, "kinetic_energy": "B 79%, O 21%", "motion": "bends BO₃ groups"}, {"frequency_cm-1": 715, "symmetry": "Bg", "relative_intensity": null, "raman_active": false, "kinetic_energy": "B 78%, O 22%", "motion": "bends BO₃ groups"}, {"frequency_cm-1": 717, "symmetry": "E2g", "relative_intensity": null, "raman_active": true, "kinetic_energy": "B 80%, O 20%", "motion": "bends BO₃ groups"}, {"frequency_cm-1": 717, "symmetry": "E1u (⊥ c)", "relative_intensity": 11, "raman_active": false, "kinetic_energy": "B 79%, O 21%", "motion": "bends BO₃ groups"}, {"frequency_cm-1": 725, "symmetry": "Ag", "relative_intensity": null, "raman_active": true, "kinetic_energy": "B 76%, O 24%", "motion": "bends BO₃ groups"}, {"frequency_cm-1": 725, "symmetry": "Bu", "relative_intensity": null, "raman_active": false, "kinetic_energy": "B 78%, O 22%", "motion": "bends BO₃ groups"}, {"frequency_cm-1": 913, "symmetry": "Ag", "relative_intensity": null, "raman_active": true, "kinetic_energy": "O 100%", "motion": "stretches B–O symmetrically"}, {"frequency_cm-1": 914, "symmetry": "Bu", "relative_intensity": null, "raman_active": false, "kinetic_energy": "O 100%", "motion": "stretches B–O symmetrically"}, {"frequency_cm-1": 925, "symmetry": "E2g", "relative_intensity": null, "raman_active": true, "kinetic_energy": "O 99%", "motion": "stretches B–O symmetrically"}, {"frequency_cm-1": 925, "symmetry": "E1u (⊥ c)", "relative_intensity": 0, "raman_active": false, "kinetic_energy": "O 98%", "motion": "stretches B–O symmetrically"}, {"frequency_cm-1": 926, "symmetry": "Ag", "relative_intensity": null, "raman_active": true, "kinetic_energy": "O 99%", "motion": "stretches B–O symmetrically"}, {"frequency_cm-1": 932, "symmetry": "Bu", "relative_intensity": null, "raman_active": false, "kinetic_energy": "O 99%", "motion": "stretches B–O symmetrically"}, {"frequency_cm-1": 1164, "symmetry": "Au (∥ c)", "relative_intensity": 87, "raman_active": false, "kinetic_energy": "B 74%, O 26%", "motion": "stretches B–O antisymmetrically"}, {"frequency_cm-1": 1165, "symmetry": "E2u", "relative_intensity": null, "raman_active": false, "kinetic_energy": "B 75%, O 25%", "motion": "stretches B–O antisymmetrically"}, {"frequency_cm-1": 1167, "symmetry": "Bg", "relative_intensity": null, "raman_active": false, "kinetic_energy": "B 75%, O 25%", "motion": "stretches B–O antisymmetrically"}, {"frequency_cm-1": 1170, "symmetry": "E1g", "relative_intensity": null, "raman_active": true, "kinetic_energy": "B 74%, O 26%", "motion": "stretches B–O antisymmetrically"}, {"frequency_cm-1": 1199, "symmetry": "E1u (⊥ c)", "relative_intensity": 100, "raman_active": false, "kinetic_energy": "B 76%, O 24%", "motion": "stretches B–O antisymmetrically"}, {"frequency_cm-1": 1200, "symmetry": "E2g", "relative_intensity": null, "raman_active": true, "kinetic_energy": "B 76%, O 24%", "motion": "stretches B–O antisymmetrically"}, {"frequency_cm-1": 1281, "symmetry": "Ag", "relative_intensity": null, "raman_active": true, "kinetic_energy": "B 74%, O 26%", "motion": "stretches B–O antisymmetrically"}, {"frequency_cm-1": 1292, "symmetry": "Bu", "relative_intensity": null, "raman_active": false, "kinetic_energy": "B 73%, O 26%", "motion": "stretches B–O antisymmetrically"}, {"frequency_cm-1": 1308, "symmetry": "E1u (⊥ c)", "relative_intensity": 89, "raman_active": false, "kinetic_energy": "B 73%, O 27%", "motion": "stretches B–O antisymmetrically"}, {"frequency_cm-1": 1341, "symmetry": "E2g", "relative_intensity": null, "raman_active": true, "kinetic_energy": "B 72%, O 28%", "motion": "stretches B–O antisymmetrically"}]}, "ground_state": {"method": "r²SCAN", "program": "dft", "energy_above_hull_meV_per_atom": 0, "magnetic_order": "none"}, "notes_on_the_results": {"notes": ["The second strongest line, at 1308 cm⁻¹, is 89% as strong as the strongest, so a small error could make them change places.", "The Born charges, as means over directions and each element's atoms, are 3.10 for Pb, 2.46 for Cd, 2.15 for B and −2.11 for O. A line's dipole needn't follow from the mean Born charges, since their principal values run from 2.24 to 3.67 for Pb, from 1.95 to 2.88 for Cd, from 0.38 to 3.35 for B and from −3.36 to −1.21 for O."]}, "run_times": {"this_property": ["r²SCAN DFPT Γ-point phonons, permittivity and Born charges with their ground state (44 atoms, 36 k-points, further k-points of its own for the field's response): 3.3 min on 16 vCPUs (Intel Xeon)."]}}